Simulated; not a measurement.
{"conductor": "NiSi2 (fluorite)", "boundary": "Σ51 (551)[1-10] symmetric tilt boundary", "disorientation_deg": 16.1, "series": ["The resistance of grain boundaries in NiSi2 (fluorite): symmetric tilt about [1-10]", "The resistance of the Σ51 (551)[1-10] symmetric tilt boundary in cubic conductors"], "method": "Landauer transmission at zero bias between two semi-infinite perfect crystals, from plane-wave PAW DFT in our DFT code, in r²SCAN, PBEsol and LAK (the meta-GGA of Lebeda, Aschebrock and Kümmel), all on one structure. The junction's potential comes from a slab of 216 atoms, with about 15 Å or more of each crystal, k-points that span 38 Å or more, a Gaussian smearing of 0.1 eV and no search for lower electronic states. The program then solved that slab again with Fermi–Dirac occupations at 300 K, on k-points that it chose for an error of 1% in the resistance (253 inequivalent ones in r²SCAN, where the table of runs counts the first run's). Each crystal's potential comes from a bulk run of its own. The plane waves fade out smoothly around 480 eV in r²SCAN, 360 eV in PBEsol and 570 eV in LAK. The conductance per area, G, is averaged over the electrons' energies at 300 K, with the atoms at rest, and is summed over 601 inequivalent k-points in r²SCAN, which the program refined. With G₁ and G₂ the perfect crystals' ballistic conductances, the specific resistance is 1/G − (1/G₁ + 1/G₂)/2, a formula that takes the arriving electrons' directions to be randomised. 1 fΩ m² is 10⁻¹⁵ Ω m².", "structure_found_by": "The clean boundary is flat, ordered and at 0 K. 767 trials on interatomic potentials, ranked by the learned potential PET-MAD, proposed its forms, at the crystal's own composition. r²SCAN relaxed the best in a periodic bicrystal, whose boundaries are about 12 Å apart, and this is the lowest that ended soundly, or the simplest that ties with it. It was then set between two perfect crystals at r²SCAN's lattice, which were held at the offset of that bicrystal's grains, and r²SCAN relaxed the 24 Å between them again, in a slab with about 7 Å or more of each.", "tests": "On 15 ordered grain boundaries in 11 conductors, 25 Å of each crystal in the slab changed the resistance by at most 0.5%. Relaxing a region about 10 Å thicker around each of those boundaries changed its resistance by at most 2%. As a second code, SIESTA with TBtrans repeated 200 of our smaller ordered boundaries in PBEsol, on the same structures and by the same formula. Of those, 95 had a guest, and 183 were drawn at random. It gave no result on 2 more. Our DFT code's whole resistance differed from SIESTA's by a median 1.3%, and by at most 20%.", "lab_check": "We found no usable measurement of the resistance of a boundary or fault in such a compound. On elemental metals' clean boundaries this method missed its lab check, as in earlier studies, since real polycrystals resisted up to several times as much.", "doubts": ["Some of these results are doubtful; see the notes after them."], "results": {"r²SCAN": {"specific_resistance_fOhm_m2": 1.89, "conductance_per_fOhm_m2": 0.2688, "perfect_crystal's_ballistic_conductance_per_fOhm_m2": 0.547, "percent_of_channels_reflected": 50.9, "program's_estimate_of_the_k_sum's_error_in_the_conductance_percent": 0.8}, "PBEsol": {"specific_resistance_fOhm_m2": 1.6, "conductance_per_fOhm_m2": 0.3024, "perfect_crystal's_ballistic_conductance_per_fOhm_m2": 0.584, "percent_of_channels_reflected": 48.3, "program's_estimate_of_the_k_sum's_error_in_the_conductance_percent": 0.8}, "LAK": {"specific_resistance_fOhm_m2": 2.12, "conductance_per_fOhm_m2": 0.2494, "perfect_crystal's_ballistic_conductance_per_fOhm_m2": 0.528, "percent_of_channels_reflected": 52.8, "program's_estimate_of_the_k_sum's_error_in_the_conductance_percent": 0.7}}, "range_across_methods_as_percent_of_their_mean": 27.9, "resistivity_that_one_such_boundary_across_a_line_every_10_nm_would_add_uOhm_cm": {"r²SCAN": 18.9, "PBEsol": 16.0, "LAK": 21.2}, "copper_calculated_likewise": {"boundary": "Σ5 (210)[001] symmetric tilt boundary", "specific_resistance_fOhm_m2": {"r²SCAN": 0.142, "PBEsol": 0.14, "LAK": 0.146}, "this_boundary's_over_that": {"r²SCAN": 13, "PBEsol": 11, "LAK": 15}}, "the_boundary": {"about": "In r²SCAN, for the clean boundary in the periodic bicrystal. A bond joins unlike atoms within 2.92 Å. An atom is disturbed if its neighbours lie, as a root mean square, over a tenth of the shortest bond from their places in either grain.", "lattice_constants_A": [5.386, 5.386, 5.386], "energy_J_m2": 0.737, "excess_volume_A3_per_A2": 0.25, "repeat's_area_A2": 51.8, "the_boundary's_plane_is": "no mirror or glide plane", "disturbed_atoms_per_nm2": 42.5, "net_bonds_missing_per_nm2": 5.8, "shortest_distances_A": {"bicrystal": {"Ni–Ni": 2.96, "Ni–Si": 2.23, "Si–Si": 2.34}, "bulk": {"Ni–Ni": 3.81, "Ni–Si": 2.33, "Si–Si": 2.69}}}, "its_electrons": {"method": "r²SCAN", "percent_reflected_at_0.15_eV_below_the_Fermi_level_at_it_and_0.15_eV_above": [54, 51, 50], "least_and_most_Bader_charge_e": {"between_the_crystals": {"Si": [0.26, 0.57], "Ni": [-1.2, -0.62]}, "in_the_lower_crystal": {"Si": 0.49, "Ni": -0.99}}}, "structure": {"repeat_in_the_plane_A": [[3.8085, 0.0, 0.0], [-1.9043, 13.5992, 0.0]], "lower_crystal": {"fills_the_heights_below_A": 0.065, "vectors_A": [[-3.8085, 0.0, 0.0], [-1.9043, -13.5992, 0.0], [0.0, -5.333, 0.7542]], "atoms_A": [["Ni", 0.0, 12.772, -0.029], ["Si", 0.0, 11.705, 2.045], ["Si", 0.0, 9.572, 6.193]]}, "atoms_between_A": [["Si", 1.904, 11.442, 0.152], ["Si", 1.904, 8.772, 0.532], ["Ni", 0.0, 7.435, 0.724], ["Si", 1.904, 6.097, 0.918], ["Si", 1.904, 3.431, 1.286], ["Ni", 0.0, 2.099, 1.474], ["Si", 1.904, 0.77, 1.677], ["Si", 0.0, 11.72, 2.054], ["Ni", 1.904, 10.382, 2.227], ["Si", 0.0, 9.041, 2.411], ["Si", 0.0, 6.356, 2.788], ["Ni", 1.904, 5.017, 2.987], ["Si", 0.0, 3.684, 3.191], ["Si", 0.0, 1.042, 3.557], ["Ni", 0.0, 13.327, 3.765], ["Si", 1.904, 11.999, 3.916], ["Si", 1.904, 9.313, 4.297], ["Ni", 0.0, 7.958, 4.476], ["Si", 1.904, 6.611, 4.68], ["Si", 1.904, 3.94, 5.065], ["Ni", 0.0, 2.613, 5.266], ["Si", 1.904, 1.299, 5.502], ["Si", 0.0, 12.28, 5.852], ["Ni", 1.904, 10.952, 5.973], ["Si", 0.0, 9.622, 6.108], ["Si", 0.0, 6.873, 6.53], ["Ni", 1.904, 5.513, 6.766], ["Si", 0.0, 4.163, 7.013], ["Si", 0.0, 1.55, 7.372], ["Ni", 1.904, 0.245, 7.587], ["Si", 1.904, 12.535, 7.726], ["Si", 1.904, 9.919, 8.042], ["Ni", 0.0, 8.575, 8.141], ["Si", 1.904, 7.217, 8.319], ["Si", 1.904, 4.386, 8.863], ["Ni", 0.0, 3.049, 9.101], ["Si", 1.904, 1.747, 9.477], ["Si", 0.0, 12.859, 9.768], ["Ni", 1.904, 11.518, 9.795], ["Si", 0.0, 10.19, 9.84], ["Si", 0.0, 7.403, 10.112], ["Ni", 1.904, 6.121, 10.312], ["Si", 0.0, 4.772, 10.642], ["Si", 0.0, 2.109, 11.398], ["Ni", 1.904, 0.7, 11.682], ["Si", 1.904, 12.964, 11.752], ["Si", 1.904, 10.36, 11.788], ["Ni", 0.0, 9.04, 11.794], ["Si", 1.904, 7.792, 11.796], ["Si", 0.0, 4.777, 12.986], ["Ni", 1.904, 6.142, 13.289], ["Si", 0.0, 7.412, 13.477], ["Si", 0.0, 10.264, 13.711], ["Ni", 1.904, 11.605, 13.735], ["Si", 0.0, 12.981, 13.741], ["Si", 1.904, 1.837, 14.072], ["Ni", 0.0, 3.124, 14.566], ["Si", 1.904, 4.414, 14.744], ["Si", 1.904, 7.278, 15.257], ["Ni", 0.0, 8.643, 15.42], ["Si", 1.904, 9.995, 15.505], ["Si", 1.904, 12.585, 15.83], ["Ni", 1.904, 0.271, 16.001], ["Si", 0.0, 1.582, 16.189], ["Si", 0.0, 4.239, 16.588], ["Ni", 1.904, 5.604, 16.836], ["Si", 0.0, 6.95, 17.053], ["Si", 0.0, 9.672, 17.462], ["Ni", 1.904, 10.995, 17.592], ["Si", 0.0, 12.324, 17.718], ["Si", 1.904, 1.349, 18.061], ["Ni", 0.0, 2.669, 18.311], ["Si", 1.904, 3.998, 18.503], ["Si", 1.904, 6.683, 18.91], ["Ni", 0.0, 8.022, 19.114], ["Si", 1.904, 9.37, 19.272], ["Si", 1.904, 12.055, 19.642], ["Ni", 0.0, 13.381, 19.808], ["Si", 0.0, 1.097, 20.01], ["Si", 0.0, 3.741, 20.384], ["Ni", 1.904, 5.072, 20.583], ["Si", 0.0, 6.411, 20.788], ["Si", 0.0, 9.105, 21.171], ["Ni", 1.904, 10.444, 21.332], ["Si", 0.0, 11.777, 21.516], ["Si", 1.904, 0.827, 21.895], ["Ni", 0.0, 2.153, 22.094], ["Si", 1.904, 3.483, 22.282], ["Si", 1.904, 6.155, 22.655], ["Ni", 0.0, 7.493, 22.856], ["Si", 1.904, 8.838, 23.034], ["Si", 1.904, 11.493, 23.415], ["Ni", 0.0, 12.829, 23.6], ["Si", 0.0, 0.56, 23.794], ["Si", 0.0, 3.223, 24.167], ["Ni", 1.904, 4.559, 24.346]], "upper_crystal": {"fills_the_heights_above_A": 24.452, "vectors_A": [[3.8085, 0.0, 0.0], [1.9043, 13.5992, 0.0], [0.0, 5.333, 0.7542]], "atoms_A": [["Ni", 1.904, 0.827, 12.29], ["Si", 1.904, 1.894, 14.364], ["Si", 1.904, 4.027, 18.512]]}}, "notes_on_the_results": {"doubts": ["In the transmission's longer slab r²SCAN leaves a force of 0.12 eV/Å on a relaxed atom."]}, "run_times": ["r²SCAN relaxation between two leads, in our DFT code (152 atoms): 16 s on one H200.", "r²SCAN transmission in our DFT code (216 atoms): 1,596 s on one H200.", "PBEsol transmission in our DFT code (216 atoms): 401 s on one H200.", "LAK transmission in our DFT code (216 atoms): 2,832 s on one H200."]}